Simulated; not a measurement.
{"formula": "Ni3Bi2", "space_group": "P-3m1", "property": "plasma frequency and Fermi velocity", "method": {"name": "r²SCAN+rVV10", "program": "The DFT code and BoltzTraP2 26.3.1", "known_error": "In our tests on 28 metals, its plasma frequencies missed the measured ones by 13% in the median and were mostly too high, most of all in the magnets Fe and FeSn, at 1.7 and 2.6 times the measured."}, "notes": ["BoltzTraP2 interpolated the bands from 664 irreducible k-points. The sums over the Fermi surface are at 300 K, without spin–orbit coupling. The plasma frequency is Drude's, unscreened. All electrons are taken to have one mean free path λ, which isn't calculated. Correlations that make electrons heavier are left out."], "values": {"plasma_frequency_eV": 4.51, "rms_fermi_velocity_1e5_m_per_s": 4.26, "resistivity_times_mean_free_path_1e-16_ohm_m2": 10.9, "lowest_plasma_frequency_eV": 3.62, "highest_plasma_frequency_eV": 4.9, "resistivity_times_mean_free_path_along_best_axis_1e-16_ohm_m2": 9.55, "resistivity_times_mean_free_path_along_worst_axis_1e-16_ohm_m2": 15.1}, "structure": {"cell": {"a": 4.003, "c": 6.837}, "sites": [["Ni", "1a", 0, 0, 0], ["Ni", "2d", "1/3", "2/3", 0.1036], ["Bi", "2d", "1/3", "2/3", 0.7172]], "relaxed_in": "r²SCAN+rVV10", "starting_structure": "a calculated one from the Open Quantum Materials Database"}, "ground_state": {"method": "r²SCAN+rVV10", "program": "dft", "energy_above_hull_meV_per_atom": 82, "magnetic_order": "none"}, "notes_on_the_results": {"notes": ["The plasma frequency is 4.90 eV in the ab plane and 3.62 along c, with a root mean square of 4.51. On their own k-mesh, these sums have 0.81 states per eV and atom at the Fermi level.", "The resistivity times λ is 9.55 × 10⁻¹⁶ Ω m² in the ab plane and 15.1 along c, with a harmonic mean of 10.9."]}, "run_times": {"this_property": ["r²SCAN+rVV10 single point with band energies (5 atoms, 576 k-points, bands at 101 k-points): 15 s on 4 vCPUs (Intel Xeon).", "r²SCAN+rVV10 single point with band energies, 4 runs (5 atoms, 576 k-points): from 4 s (bands at 320 k-points) to 15 s (bands at 664 k-points) on 16 vCPUs, summing to 36 s.", "BoltzTraP2, band interpolation and Boltzmann transport, 3 runs (5 atoms, 5 bands): from 6 s (101 irreducible k-points) to 7 s (664 irreducible k-points) on 4 vCPUs (AMD EPYC), summing to 19 s.", "Together these used 12 vCPU-minutes."]}}